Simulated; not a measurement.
{"formula": "MgBeS2", "space_group": "I-42d", "property": "point defect", "of": {"defect": "interstitial H"}, "method": {"name": "r²SCAN supercell at one k-point, searched from several starting structures in PBEsol, corrected for its size, and set against HSE06's band edges", "program": "VASP 6.6.1, with our DFT code for the band edges and the permittivity, and pydefect 0.10.1 for the correction", "known_error": "Hydrogen's levels were 0.07 eV from measured ones on average in eight semiconductors, though in wide gaps it came out deep where a shallow state is also seen; formation energies were 0.5 eV off for Schottky and Frenkel pairs, nearly all in halides, and a like calculation of neutral oxygen vacancies was 0.8 eV off."}, "notes": ["Charges from +1 to −1 were calculated, in a supercell of 48 atoms whose images lie 9.9 Å apart. There, at one mean-value k-point, away from Γ, VASP relaxed ten defect structures with PBEsol, and then, with r²SCAN, the best at each charge that the defect held. A relaxation stops, often at its first step in the second functional, once it is predicted to gain under 4 meV more in the first or 8 meV in the second, and that gain is counted. One that runs out of steps may have up to 50 meV left. The size correction (after Kumagai and Oba) uses a static permittivity of 7.1 to 7.4 by axis.", "Only its likeliest places were calculated, so a lower one may have been missed. Only the nearest neighbours are listed, so longer bonds may be left out. HSE06 often makes so wide a gap too narrow, by a few tenths of an eV or, in the widest, by over 2 eV, so levels may lie further from one edge or both than is given, and one just inside the true gap may be missed. The edges' error also passes into the formation energies of charged states, and of those with a shallow or localised carrier.", "The remaining notes are on the crystal's structure and ground state.", "The gap in r²SCAN is typically 20 to 30% too narrow, by our tests."], "values": {"host_band_gap_eV": 4.18, "stable_charges": [1, -1], "transition_levels": [{"charges": "+1/-1", "above_valence_band_eV": 2.33, "below_conduction_band_eV": 1.85}], "formation_energy_with_fermi_level_at_valence_band_top_eV": {"+1": -0.06, "0": 3.19, "-1": 4.6}, "formation_energy_with_fermi_level_in_mid_gap_eV": 2.03, "growth_for_these_energies": {"favours_the_defect": "most", "chemical_potentials_from_elements_at_0_K_eV": {"H": -0.71}, "in_equilibrium_with": ["H₂ gas at 1000 K and 1 bar"]}}, "structure": {"cell": {"a": 5.361, "c": 10.105}, "sites": [["Mg", "4a", 0, 0, 0], ["Be", "4b", 0, 0, 0.5], ["S", "8d", 0.2986, 0.25, 0.125]], "relaxed_in": "r²SCAN", "starting_structure": "a calculated one from the Alexandria database"}, "ground_state": {"method": "r²SCAN", "program": "our DFT code", "energy_above_hull_meV_per_atom": 63, "magnetic_order": "none"}, "notes_on_the_results": {"notes": ["Aligned by the mean electrostatic potential, HSE06's valence-band top lies 0.44 eV below r²SCAN's, and its conduction-band bottom 0.08 eV above r²SCAN's, whose gap is 3.66 eV with the supercell's settings. Unless it is said below, a deep level stays put while those edges move, so its depth changes by that edge's shift.", "The level (+1/−1) takes more than one electron at once (negative U), and there the charge 0 lies 0.92 eV higher.", "At a charge of +1, it has 1 S at 1.35 Å. At a charge of −1, it has 1 Be at 1.42 Å and 2 Mg at 1.96 Å, and one Be atom has moved 0.9 Å towards it.", "H₂ is taken as no richer than at 1000 K and 1 bar, and all else is at 0 K. Steam and hydrogen's other gaseous compounds are counted only as solids at 0 K, so in a crystal that hydrogen reduces easily the true formation energy is higher. With the Fermi level less than 0.06 eV above the valence-band top its energy is below zero, so it would form until it had pushed the Fermi level back."]}, "run_times": {"this_property": ["Our DFT code, r²SCAN single point (8 atoms, 75 k-points): 3 s on 4 vCPUs (Intel Xeon 6975P-C).", "Our DFT code, HSE06 single point (8 atoms, 32 k-points): 5 s on 16 vCPUs (AMD EPYC).", "Our DFT code, r²SCAN single point with band energies (8 atoms, 147 k-points, bands at 4 k-points): 3 s on 4 vCPUs (Intel Xeon 6975P-C).", "Our DFT code, r²SCAN DFPT Γ-point phonons, permittivity and Born charges with their ground state (8 atoms, 75 k-points, further k-points of its own for the field's response): 24 s on 4 vCPUs (AMD EPYC).", "pydefect, finite-size charge corrections, 10 runs: 2 s each on 4 vCPUs (AMD EPYC), summing to 20 s.", "Its runs, timed or not, include those on the perfect crystal, and any on an element, but not those behind its hull of competing phases."]}}